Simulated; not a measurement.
{"formula": "Rb5TaTl2As4", "space_group": "Pnma", "property": "spin–orbit splittings at the band edges", "method": {"name": "r²SCAN with spin–orbit coupling", "program": "dft", "known_error": "In our tests on 11 semiconductors with no atom heavier than tellurium, r²SCAN's split-off energies were typically 5% under the measured ones (in Carrier and Wei, arXiv:cond-mat/0403409), while its gaps are usually too narrow, and its spin splittings have had only one test against measurement (Sakano et al., arXiv:1205.3005)."}, "notes": ["The bands, and so the gap, were made self-consistent with spin–orbit coupling, with no atom moved.", "The crystal has an inversion, which with time reversal keeps every level twofold, so no band's spins are split.", "Coordinates of k are in the reciprocal axes of the conventional cell.", "The remaining notes are on the crystal's structure and ground state.", "The gap in r²SCAN+rVV10 is typically 20 to 30% too narrow, by our tests."], "structure": {"cell": {"a": 19.159, "b": 11.066, "c": 7.708}, "sites": [["Rb", "4c", 0.0216, 0.25, 0.1027], ["Rb", "8d", 0.078, 0.0254, 0.6962], ["Rb", "8d", 0.2483, 0.5511, 0.4801], ["Ta", "4c", 0.3369, 0.25, 0.5831], ["Tl", "4c", 0.1855, 0.25, 0.3185], ["Tl", "4c", 0.4463, 0.25, 0.9277], ["As", "4c", 0.2103, 0.25, 0.6685], ["As", "4c", 0.3355, 0.25, 0.2633], ["As", "8d", 0.102, 0.5682, 0.198]], "relaxed_in": "r²SCAN+rVV10", "starting_structure": "a calculated one from the Materials Project"}, "values": {"r²SCAN_gap_without_the_coupling_eV": 1.82, "r²SCAN_gap_with_the_coupling_eV": 1.73, "valence_top_at": "near k = (0, 0.5, 0.08)", "conduction_bottom_at": "near k = (0, 0.42, 0.5)", "valence_spin_splitting_meV": 0, "valence_spin_splitting_coefficient_α_eV_Å": 0, "conduction_spin_splitting_meV": 0, "conduction_spin_splitting_coefficient_α_eV_Å": 0}, "ground_state": {"method": "r²SCAN+rVV10", "program": "dft", "energy_above_hull_meV_per_atom": 0, "magnetic_order": "none"}, "notes_on_the_results": {"notes": ["Without the coupling, neither edge is a threefold level that lies clear of the other bands, so no split-off energy is given."]}, "run_times": {"this_property": ["r²SCAN single point, 2 runs (48 atoms): 21 s (6 k-points) and 67 s (24 k-points) on 4 vCPUs (Intel Xeon 6975P-C).", "r²SCAN single point with band energies (48 atoms, 6 k-points, bands at 29 k-points): 41 s on 16 vCPUs (AMD EPYC).", "r²SCAN single point with band energies, 2 runs (48 atoms, 6 k-points): 4 s (bands at 18 k-points) and 4 s (bands at 36 k-points) on one H100 GPU.", "r²SCAN+SOC single point with band energies (48 atoms, 6 k-points, with a search for the band edges over many further k-points): 2.4 min on 16 vCPUs (Intel Xeon).", "Together these used 54 vCPU-minutes and 8 s of an H100."]}}